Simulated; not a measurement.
{"material": "amorphous Ge₄₁Sb₂₇S₃₂", "family": "selector and phase-change alloys", "design": {"base": "Ge", "second": "S", "second_percent": 32, "third": "Sb", "third_percent": 27, "fourth": null, "fourth_percent": 0}, "nominal_atomic_percent": {"Ge": 41.0, "S": 32.0, "Sb": 27.0}, "method": "One cell of this glass, which learned potentials quenched from the melt and DFT then relaxed. One cell's values scatter about the glass's. The melts were cooled under a load, which was chosen to bring six trial glasses near their measured densities. So fast a quench leaves more disorder than a real glass has, and the composition may really crystallise or unmix. VASP then calculated the cells in r²SCAN+rVV10 at one k-point, without spin. A cell counts as relaxed if no force is over 0.15 eV/Å. A learned potential proposes how the ions follow a strain or a field, and directions in which it slides are pinned. That can leave one cell's modulus a fifth too high. The moduli are Voigt's averages, an upper bound. Neighbours are counted within 0.4 Å of the sum of their covalent radii but not across four-membered rings, and their means are over the atoms. The mean bond length averages each kind of bond's median. The formation energy is from the elements' crystals and molecules, whose runs had their own cutoff and k-meshes, with no correction. The electrons' responses are plain r²SCAN's. The spectrum is of independent electrons on a finer mesh, with the empty bands raised by HSE06's shift. Tauc's line is fitted where α is 100,000 to 400,000 per cm. The index is at 1550 nm, from that spectrum alone. The index leaves out the defects' absorption, below the Tauc gap or under 0.25 eV in r²SCAN. A nearly gapless cell's index can be a fifth from the others'.", "check_against_measurements": {"summary": "Against measurements on chalcogenide films and glasses, this method's mean error, and its root-mean-square error in a change, were: density 3% low and 4% (32 cases, and 1 with no value); Young's modulus 14% low and 20% (32 cases); index 7% high and 11% (18 cases); dielectric constant κ 4% high and 24% (8 cases, and 2 with no value); Tauc gap 22% low and 29% (27 cases). Over amorphous materials of all sorts, they were 1% high and 2% for 50 bond lengths, and 1% high and 13% for 53 coordination numbers. Between like materials the Tauc gap did no better than predicting no change. There were too few cases to judge dielectric constant κ. No formation energy or thermal conductivity was compared.", "properties": {"density": {"bar": "met", "least_change_taken_as_resolved": "10%"}, "Young's modulus": {"bar": "missed, with an error in a change of 20%, against a bar of 13% and 44% for predicting no change", "least_change_taken_as_resolved": "22%"}, "refractive index": {"bar": "missed, with an error in a change of 11%, against a bar of 3.5% and 22% for predicting no change", "least_change_taken_as_resolved": "13%"}, "mean bond length": {"bar": "missed, with an error in a change of 2.7% among films, against a bar of 2% and 22% for predicting no change", "least_change_taken_as_resolved": "4%"}, "mean coordination number": {"bar": "missed, with an error in a change of 13% (15% among films), against a bar of 10% and 69% for predicting no change", "least_change_taken_as_resolved": "17%"}}, "failed": {"Tauc gap, between like materials": "an error in a change of 29%, against a bar of 9% and 24% for predicting no change"}}, "atoms_in_the_cell": {"Ge": 42, "S": 33, "Sb": 28}, "density_g_per_cm3": 4.598, "youngs_modulus_gpa": 31.216, "mean_coordination": 3.223, "mean_bond_length_angstrom": 2.536, "formation_energy_ev_per_atom": -0.021, "refractive_index": 4.503, "bulk_modulus_gpa": 25.775, "shear_modulus_gpa": 12.023, "hse06_gap_between_levels_at_gamma_ev": 0.548, "failures": ["It gave no response to a field. Its gap in r²SCAN is under 0.25 eV, which is too narrow for a finite field."], "structure_from_the_learned_potential": {"cubic_cell_side_angstrom": 13.878, "positions_angstrom": {"Ge": [[8.721, 2.954, 12.958], [11.044, 0.717, 5.218], [12.975, 10.082, 5.881], [7.229, 11.548, 12.95], [11.186, 11.633, 12.618], [3.136, 5.216, 4.645], [2.793, 6.391, 8.742], [9.119, 3.98, 9.838], [11.093, 2.773, 12.421], [8.54, 2.788, 1.528], [11.7, 7.99, 6.378], [8.9, 13.418, 7.872], [8.927, 6.607, 2.283], [10.051, 2.957, 4.599], [7.579, 1.42, 8.743], [1.248, 7.244, 7.035], [5.446, 11.171, 6.404], [7.952, 1.274, 11.28], [5.258, 1.06, 7.597], [5.144, 5.139, 6.314], [7.536, 12.516, 6.0], [4.668, 8.85, 6.238], [2.476, 3.992, 8.862], [2.9, 1.222, 6.379], [10.595, 9.137, 12.778], [6.45, 10.83, 9.596], [13.738, 0.967, 2.782], [2.699, 2.898, 11.009], [2.647, 3.241, 3.112], [2.263, 4.949, 13.715], [0.343, 8.027, 13.717], [10.549, 12.493, 4.011], [5.845, 7.74, 4.394], [4.724, 3.444, 8.133], [11.807, 0.44, 1.215], [10.309, 6.336, 12.312], [3.212, 10.776, 2.919], [11.267, 6.208, 4.702], [12.701, 4.73, 10.432], [9.07, 13.032, 12.152], [2.231, 7.327, 10.936], [5.044, 7.191, 7.982]], "S": [[1.119, 3.465, 12.517], [12.283, 12.069, 0.686], [8.983, 11.203, 4.907], [13.287, 0.712, 4.969], [8.709, 3.094, 7.723], [0.945, 6.211, 1.102], [1.926, 13.159, 7.054], [0.069, 7.27, 11.586], [2.348, 0.736, 10.501], [8.336, 5.159, 12.785], [11.344, 2.642, 10.188], [7.757, 0.84, 2.303], [5.959, 4.211, 9.912], [3.685, 3.791, 1.125], [12.66, 12.201, 10.998], [10.648, 3.017, 2.338], [10.702, 6.028, 9.98], [10.938, 0.373, 7.412], [12.468, 1.186, 13.092], [6.632, 9.631, 3.238], [11.653, 4.204, 5.618], [13.073, 7.192, 8.005], [5.506, 11.467, 11.565], [5.761, 0.92, 11.766], [12.065, 4.791, 12.818], [1.038, 5.738, 5.355], [3.577, 6.31, 12.497], [12.348, 11.121, 3.947], [2.735, 9.499, 11.025], [12.325, 11.392, 7.579], [0.442, 3.13, 2.518], [4.295, 11.927, 4.532], [5.879, 12.102, 0.907]], "Sb": [[1.846, 12.977, 2.049], [6.222, 8.238, 10.354], [3.787, 7.076, 2.793], [6.52, 1.045, 5.225], [9.001, 11.626, 9.833], [0.838, 2.833, 7.135], [0.545, 0.43, 8.79], [4.025, 13.875, 0.308], [5.17, 3.3, 12.052], [7.474, 4.123, 5.002], [1.585, 8.797, 3.522], [4.981, 9.662, 1.192], [1.905, 9.666, 6.209], [9.482, 13.06, 1.571], [11.56, 6.04, 2.015], [1.625, 12.692, 13.066], [4.404, 12.413, 8.482], [8.781, 9.243, 2.052], [2.39, 9.906, 13.399], [10.418, 9.095, 9.978], [13.066, 10.167, 9.592], [3.767, 0.867, 3.85], [9.148, 8.66, 7.205], [6.927, 4.815, 2.193], [8.611, 6.791, 4.934], [7.759, 6.576, 8.662], [7.912, 8.975, 13.204], [12.111, 8.831, 1.269]]}}, "structure_relaxed_by_dft": {"cubic_cell_side_angstrom": 13.95, "positions_angstrom": {"Ge": [[8.946, 2.978, 13.021], [10.927, 0.745, 5.341], [13.165, 10.27, 5.86], [7.253, 11.673, 13.066], [11.208, 11.645, 12.664], [3.214, 5.144, 4.555], [2.831, 6.377, 8.82], [8.447, 4.245, 9.739], [11.278, 2.832, 12.288], [8.624, 2.855, 1.53], [11.87, 8.131, 6.242], [8.873, 13.408, 7.907], [9.019, 6.725, 2.311], [10.055, 3.038, 4.78], [7.473, 1.292, 8.792], [1.35, 7.224, 7.027], [5.573, 11.185, 6.381], [8.029, 1.329, 11.326], [5.13, 0.986, 7.589], [5.169, 5.225, 6.279], [7.595, 12.607, 5.916], [4.868, 8.801, 6.261], [2.605, 3.968, 8.889], [2.772, 1.147, 6.429], [10.644, 9.122, 12.909], [6.483, 10.977, 9.752], [13.753, 1.051, 2.753], [2.762, 2.872, 11.055], [2.583, 3.22, 3.03], [2.248, 4.965, 13.771], [0.364, 8.076, 13.817], [10.614, 12.672, 3.987], [5.942, 7.618, 4.35], [4.823, 3.435, 8.042], [11.872, 0.473, 1.091], [10.466, 6.348, 12.478], [3.324, 10.801, 2.967], [11.321, 6.203, 4.776], [12.9, 4.886, 10.456], [9.111, 13.111, 12.187], [2.245, 7.341, 10.999], [5.12, 7.281, 8.162]], "S": [[1.135, 3.502, 12.496], [12.306, 12.166, 0.64], [9.047, 11.291, 4.793], [13.131, 1.024, 4.959], [8.472, 3.042, 7.753], [0.891, 6.197, 1.078], [1.664, 13.236, 7.137], [0.092, 7.381, 11.668], [2.437, 0.708, 10.567], [8.469, 5.187, 12.829], [11.656, 2.852, 10.11], [7.729, 0.88, 2.118], [5.954, 4.233, 9.937], [3.678, 3.736, 1.038], [12.735, 12.063, 11.046], [10.646, 3.069, 2.533], [10.875, 6.299, 10.177], [10.927, 0.333, 7.528], [12.51, 1.126, 12.963], [6.738, 9.669, 3.321], [11.678, 4.245, 5.805], [13.211, 7.271, 7.922], [5.505, 11.604, 11.711], [5.851, 0.963, 11.891], [12.232, 4.839, 12.864], [1.149, 5.69, 5.353], [3.588, 6.334, 12.568], [12.514, 11.428, 3.99], [2.859, 9.493, 11.088], [12.248, 11.304, 7.673], [0.39, 3.257, 2.496], [4.085, 11.956, 4.794], [5.869, 12.181, 0.989]], "Sb": [[1.834, 12.933, 2.154], [6.118, 8.408, 10.464], [3.765, 7.142, 2.798], [6.435, 1.078, 5.18], [9.108, 11.628, 9.881], [0.818, 2.88, 7.291], [0.491, 0.514, 8.974], [3.915, 13.731, 0.243], [5.208, 3.305, 12.165], [7.465, 4.111, 4.954], [1.64, 8.852, 3.619], [5.142, 9.672, 1.353], [2.21, 9.621, 6.3], [9.517, 13.168, 1.535], [11.621, 6.07, 2.061], [1.491, 12.426, 13.265], [4.463, 12.31, 8.478], [8.961, 9.374, 2.084], [2.535, 9.784, 13.512], [10.596, 8.898, 10.088], [13.198, 10.07, 9.576], [3.692, 0.84, 3.864], [9.267, 8.768, 7.184], [7.014, 4.919, 2.18], [8.727, 6.788, 5.009], [7.75, 6.789, 8.698], [7.933, 9.076, 13.399], [12.131, 8.865, 1.301]]}}, "run_times": ["melt and quench on a learned NEP in LAMMPS, and an anneal on PET-MAD-S 1.6, 6 runs (97 to 103 atoms): 937 to 1,317 s each on 4 vCPUs (AMD EPYC, Intel Xeon).", "r²SCAN+rVV10 relaxation in VASP, 6 runs (97 to 103 atoms): 427 to 1,195 s each on 16 vCPUs (AMD EPYC, Intel Xeon).", "r²SCAN response to a field in VASP (97 atoms): 4,041 s on 16 vCPUs (AMD EPYC).", "r²SCAN+rVV10 force constants in VASP (97 atoms): 617 s on 16 vCPUs (Intel Xeon).", "r²SCAN+rVV10 elastic constants in VASP, 6 runs (97 to 103 atoms): 607 to 1,867 s each on 16 vCPUs (AMD EPYC, Intel Xeon).", "HSE06 levels in VASP, 4 runs (97 to 103 atoms): 138 to 289 s each on 16 vCPUs (AMD EPYC).", "r²SCAN optical spectrum in VASP, 4 runs (97 to 103 atoms): 408 to 610 s each on 16 vCPUs (AMD EPYC).", "r²SCAN response to a field in VASP, with no result, 3 runs: 58 to 112 s each on 16 vCPUs (AMD EPYC, Intel Xeon)."]}